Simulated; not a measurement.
{"formula": "CaGaAlSe4", "space_group": "P4/nbm", "property": "lattice thermal conductivity", "of": {"temperature_K": 600}, "method": {"name": "the phonons' Boltzmann equation with three-phonon, four-phonon and isotope scattering, and wave-like tunnelling between branches, on forces from r²SCAN+rVV10", "program": "The DFT code, phono3py 4.13 and FourPhonon 1.3, with our own scripts for the force constants", "known_error": "In our test of r²SCAN near 300 K on 7 crystals with such strongly damped phonons, it was typically a factor of 1.4 from the measured value, and mostly too low."}, "notes": ["The crystal is taken as perfectly ordered, and any mixing of its elements on one kind of site, as in a solid solution, would usually lower the conductivity, and greatly if their masses differ widely.", "The conductivity is a mean over directions, for the perfect lattice as it is at 0 K, whether or not that survives to this temperature.", "The force constants were fitted to the forces in 72 randomly displaced supercells, with Born charges found by perturbation theory with r²SCAN.", "The strongest bonds set the cubic forces' share, which says little of a loosely held atom.", "The carriers' medians are weighted by the heat that each mode carries, and that of the free path needn't be the product of the other two. These medians follow whichever modes still carry the heat, so more scattering can raise them.", "The carriers' speed along a direction is only its part that way, and the figures that name no direction are of the mean.", "Branches are counted from the lowest at each wavevector.", "The phonons' mesh has 729 wavevectors, and a listed mode's share of the heat is that of all its equivalent wavevectors together. The modes nearest Γ also stand for the longer waves that the mesh misses, so their shares, and those of the lowest frequencies, depend on the mesh. The four-phonon rates are sampled at random, so the lifetime and share of a mode that is scattered mostly that way can be far off.", "Tunnelling between branches is in the conductivity, and is left out of the shares of the heat and of the medians.", "Wavevectors q are in the reciprocal axes of the conventional cell.", "The remaining notes are on the crystal's structure and ground state.", "The gap in r²SCAN+rVV10 is typically 20 to 30% too narrow, by our tests."], "caution": "Some of these results are doubtful; see the notes after them.", "structure": {"origin_choice": 2, "cell": {"a": 7.474, "c": 6.202}, "sites": [["Ca", "2a", 0.25, 0.25, 0], ["Ga", "2c", 0.75, 0.25, 0], ["Al", "2d", 0.75, 0.25, 0.5], ["Se", "8m", 0.0757, 0.9243, 0.249]], "relaxed_in": "r²SCAN+rVV10", "starting_structure": "a calculated one, made by putting other elements into a structure from the Materials Project or the Crystallography Open Database and relaxing it with the learned potential PET-OMat"}, "values": {"conductivity_W_per_m_K": 1.2, "conductivity_by_axis_W_per_m_K": {"a": 0.91, "b": 0.91, "c": 1.9}, "isotopically_pure_conductivity_W_per_m_K": 1.3, "conductivity_in_100_nm_grains_W_per_m_K": 1.0, "conductivity_by_axis_within_one_100_nm_grain_W_per_m_K": {"a": 0.78, "b": 0.78, "c": 1.5}, "frequency_below_which_heat_is_carried_in_100_nm_grains_cm-1": {"50%": 56, "90%": 183}, "percent_of_heat_by_the_lowest_three_branches_in_100_nm_grains": 60, "lattice_thermal_diffusivity_mm2_per_s": 0.76, "isochoric_heat_capacity_MJ_per_m3_K": 1.64, "heat_carriers": {"median_free_path_nm": 10, "median_speed_km_per_s": 2.3, "median_lifetime_ps": 4.0, "percent_of_heat_capacity_that_carries_half_the_heat": 1.0}, "heat_carriers_along_the_best_direction": {"median_speed_km_per_s": 1.8, "median_lifetime_ps": 4.2, "percent_of_heat_capacity_that_carries_half_the_heat": 0.58}, "heat_carriers_along_the_worst_direction": {"median_speed_km_per_s": 1.6, "median_lifetime_ps": 3.9, "percent_of_heat_capacity_that_carries_half_the_heat": 0.64}, "frequency_below_which_heat_is_carried_cm-1": {"50%": 48, "90%": 148}, "percent_of_heat_by_frequency_cm-1": {"0 to 50": 53, "50 to 100": 31, "100 to 150": 6, "150 to 200": 3, "200 to 250": 1, "250 to 300": 3, "over 300": 3}, "percent_of_heat_by_branch": {"1": 17, "2": 23, "3": 28, "4": 2, "5": 4, "6": 2, "7 to 42": 25}, "modes_that_carry_the_most_heat": [{"branch": 3, "at": "q = (0, 0, 1/9)", "equivalent_wavevectors": 2, "frequency_cm-1": 31, "speed_km_per_s": 5.0, "lifetime_ps": 33, "percent_of_heat": 5.5}, {"branch": 3, "at": "q = (1/9, 0, 1/9)", "equivalent_wavevectors": 8, "frequency_cm-1": 34, "speed_km_per_s": 4.5, "lifetime_ps": 9.2, "percent_of_heat": 3.9}, {"branch": 1, "at": "q = (1/9, 0, 0)", "equivalent_wavevectors": 4, "frequency_cm-1": 12, "speed_km_per_s": 2.4, "lifetime_ps": 55, "percent_of_heat": 3.1}, {"branch": 3, "at": "q = (1/9, 0, 2/9)", "equivalent_wavevectors": 8, "frequency_cm-1": 61, "speed_km_per_s": 4.3, "lifetime_ps": 8.9, "percent_of_heat": 2.5}, {"branch": 2, "at": "q = (1/9, 1/9, 1/9)", "equivalent_wavevectors": 8, "frequency_cm-1": 25, "speed_km_per_s": 2.6, "lifetime_ps": 18, "percent_of_heat": 2.1}, {"branch": 1, "at": "q = (1/9, 0, 1/9)", "equivalent_wavevectors": 8, "frequency_cm-1": 18, "speed_km_per_s": 2.3, "lifetime_ps": 18, "percent_of_heat": 2.0}, {"branch": 3, "at": "q = (1/9, 1/9, 1/9)", "equivalent_wavevectors": 8, "frequency_cm-1": 38, "speed_km_per_s": 4.1, "lifetime_ps": 6.6, "percent_of_heat": 1.9}, {"branch": 2, "at": "q = (1/9, 0, 0)", "equivalent_wavevectors": 4, "frequency_cm-1": 12, "speed_km_per_s": 2.4, "lifetime_ps": 31, "percent_of_heat": 1.8}], "heat_capacity_weighted_anharmonic_linewidth_percent_of_frequency": 4.5, "cubic_forces_at_classical_thermal_displacements_percent_of_harmonic": 24, "four_phonon_percent_of_heat_carrying_phonons_scattering": 17, "tunnelling_percent_of_conductivity": 13}, "ground_state": {"method": "r²SCAN+rVV10", "program": "dft", "energy_above_hull_meV_per_atom": 13, "magnetic_order": "none"}, "notes_on_the_results": {"notes": ["The conductivity would be 21% higher without four-phonon scattering, and unchanged in the relaxation-time approximation.", "Our own correction for the longest sound waves, which phono3py's mesh samples poorly, gives 11% of the conductivity.", "The grains' walls are taken to scatter every phonon. The conductivity in grains includes 0.16 W/(m K) of tunnelling, which was calculated again with the walls' scattering added to the modes' widths. The values by axis within one grain include tunnelling.", "Tunnelling isn't calculated again for the mean values without four-phonon scattering and with one isotope of each element, but is held at 0.16 W/(m K).", "By the fitted force constants, the lowest optical mode at Γ is 65 cm⁻¹, moving the atoms mostly perpendicular to c, with 100% of its kinetic energy on Se; and the lowest mode of the waves that double the cell, at Z, is 47 cm⁻¹, moving the atoms mostly perpendicular to c, with 63% of its kinetic energy on Se, 22% on Ga and 15% on Ca. A mode can be low because its atoms are heavy, so these shares needn't show which atom is held most loosely.", "At 600 K its phonons are strongly damped. Heat then also shifts their frequencies, which is left out, and can change the value by a third or more.", "A separate calculation of its harmonic spectrum, by frozen waves, found no imaginary mode at its own wavevectors."]}, "run_times": {"this_property": ["Drawing of randomly displaced supercells: 1 s on 4 vCPUs (AMD EPYC).", "r²SCAN+rVV10 single point, 76 runs: from 8 s (42 atoms, 6 k-points) to 38 s (70 atoms, 12 k-points) on 16 vCPUs (AMD EPYC), summing to 24 min.", "r²SCAN DFPT permittivity and Born charges with their ground state (14 atoms, 48 k-points, further k-points of its own for the field's response): 34 s on 16 vCPUs (AMD EPYC).", "phono3py and FourPhonon, phonon Boltzmann transport with three-phonon scattering and randomly sampled four-phonon processes, after a fit of force constants to given forces (14 atoms, 729 three-phonon q-points): 3.7 min on 16 vCPUs (AMD EPYC).", "Together these used 7.5 vCPU-hours."]}}